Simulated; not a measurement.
{"formula": "C14H12ClNO2S", "space_group": "P-1", "property": "electric field gradients and quadrupole couplings", "method": {"name": "r²SCAN+rVV10", "program": "dft", "known_error": "In our tests on 74 crystals, 83 quadrupole couplings of various elements lay typically 10% from the measured ones, and within 25% four times in five, though small ones can be far off."}, "notes": ["The gradients are for atoms at rest. Vzz is the tensor's principal value of largest size. A coupling is the size of eQVzz/h, for the isotope's tabulated quadrupole moment Q (Stone, IAEA, INDC(NDS)-0833, 2021). A site's number counts its element's sites in the structure's order.", "Our tests had no ²H, and no ¹⁴N in a molecule. Where water or a CH₃, NH₃ or NH₄ group turns, a measured coupling is an average, and can be far smaller.", "The remaining notes are on the crystal's structure and ground state.", "In a crystal of molecules, the gap in r²SCAN+rVV10 was typically 35 to 45% narrower than by G₀W₀ in our tests."], "caution": "Some of these results are doubtful; see the notes after them.", "structure": {"cell": {"a": 7.429, "b": 7.748, "c": 11.684, "alpha": 82.71, "beta": 74.93, "gamma": 78.23}, "sites": [["C", "2i", 0.0714, 0.2535, 0.0156], ["C", "2i", 0.1122, 0.3334, 0.1038], ["C", "2i", 0.2202, 0.1807, 0.9263], ["C", "2i", 0.191, 0.769, 0.3757], ["C", "2i", 0.1945, 0.9411, 0.326], ["C", "2i", 0.2146, 0.5681, 0.779], ["C", "2i", 0.2305, 0.7199, 0.4873], ["C", "2i", 0.2387, 0.0653, 0.3856], ["C", "2i", 0.276, 0.8436, 0.5469], ["C", "2i", 0.2791, 0.0153, 0.4957], ["C", "2i", 0.3015, 0.3415, 0.1003], ["C", "2i", 0.3275, 0.4788, 0.6676], ["C", "2i", 0.4072, 0.184, 0.9226], ["C", "2i", 0.4471, 0.2651, 0.0102], ["H", "2i", 0.0268, 0.4489, 0.2621], ["H", "2i", 0.0732, 0.7513, 0.9826], ["H", "2i", 0.159, 0.6725, 0.3279], ["H", "2i", 0.162, 0.9785, 0.2399], ["H", "2i", 0.2426, 0.1996, 0.3467], ["H", "2i", 0.3091, 0.8101, 0.6328], ["H", "2i", 0.3144, 0.1103, 0.5431], ["H", "2i", 0.3597, 0.3367, 0.6915], ["H", "2i", 0.4621, 0.5261, 0.6378], ["H", "2i", 0.469, 0.4178, 0.1773], ["H", "2i", 0.4078, 0.7292, 0.9914], ["H", "2i", 0.5202, 0.1245, 0.8524], ["O", "2i", 0.3304, 0.4254, 0.1866], ["O", "2i", 0.2998, 0.6121, 0.8454], ["N", "2i", 0.0249, 0.592, 0.8001], ["S", "2i", 0.2169, 0.4993, 0.5453], ["Cl", "2i", 0.168, 0.085, 0.814]], "relaxed_in": "r²SCAN+rVV10", "starting_structure": "a measured one from the Crystallography Open Database"}, "values": {"sites": {"C1": {"Vzz_1e21_V_per_m2": 2.15, "asymmetry": 0.46}, "C2": {"Vzz_1e21_V_per_m2": -2.43, "asymmetry": 0.58}, "C3": {"Vzz_1e21_V_per_m2": 3.49, "asymmetry": 0.87}, "C4": {"Vzz_1e21_V_per_m2": 2.33, "asymmetry": 0.26}, "C5": {"Vzz_1e21_V_per_m2": 3.0, "asymmetry": 0.15}, "C6": {"Vzz_1e21_V_per_m2": 3.22, "asymmetry": 0.53}, "C7": {"Vzz_1e21_V_per_m2": -2.66, "asymmetry": 0.16}, "C8": {"Vzz_1e21_V_per_m2": 2.88, "asymmetry": 0.08}, "C9": {"Vzz_1e21_V_per_m2": 2.23, "asymmetry": 0.26}, "C10": {"Vzz_1e21_V_per_m2": 3.12, "asymmetry": 0.14}, "C11": {"Vzz_1e21_V_per_m2": -3.0, "asymmetry": 0.19}, "C12": {"Vzz_1e21_V_per_m2": 2.32, "asymmetry": 0.55}, "C13": {"Vzz_1e21_V_per_m2": 2.4, "asymmetry": 0.19}, "C14": {"Vzz_1e21_V_per_m2": 1.95, "asymmetry": 0.22}, "H1": {"Vzz_1e21_V_per_m2": 3.38, "asymmetry": 0.18, "isotope": "2H", "quadrupole_coupling_size_MHz": 0.234, "highest_NQR_line_MHz": 0.186}, "H2": {"Vzz_1e21_V_per_m2": 2.93, "asymmetry": 0.06, "isotope": "2H", "quadrupole_coupling_size_MHz": 0.202, "highest_NQR_line_MHz": 0.155}, "H3": {"Vzz_1e21_V_per_m2": 2.88, "asymmetry": 0.08, "isotope": "2H", "quadrupole_coupling_size_MHz": 0.199, "highest_NQR_line_MHz": 0.153}, "H4": {"Vzz_1e21_V_per_m2": 2.85, "asymmetry": 0.05, "isotope": "2H", "quadrupole_coupling_size_MHz": 0.197, "highest_NQR_line_MHz": 0.15}, "H5": {"Vzz_1e21_V_per_m2": 2.86, "asymmetry": 0.07, "isotope": "2H", "quadrupole_coupling_size_MHz": 0.198, "highest_NQR_line_MHz": 0.152}, "H6": {"Vzz_1e21_V_per_m2": 2.9, "asymmetry": 0.09, "isotope": "2H", "quadrupole_coupling_size_MHz": 0.2, "highest_NQR_line_MHz": 0.155}, "H7": {"Vzz_1e21_V_per_m2": 2.91, "asymmetry": 0.06, "isotope": "2H", "quadrupole_coupling_size_MHz": 0.201, "highest_NQR_line_MHz": 0.153}, "H8": {"Vzz_1e21_V_per_m2": 2.69, "asymmetry": 0.05, "isotope": "2H", "quadrupole_coupling_size_MHz": 0.186, "highest_NQR_line_MHz": 0.142}, "H9": {"Vzz_1e21_V_per_m2": 2.66, "asymmetry": 0.05, "isotope": "2H", "quadrupole_coupling_size_MHz": 0.184, "highest_NQR_line_MHz": 0.14}, "H10": {"Vzz_1e21_V_per_m2": 2.71, "asymmetry": 0.19, "isotope": "2H", "quadrupole_coupling_size_MHz": 0.187, "highest_NQR_line_MHz": 0.149}, "H11": {"Vzz_1e21_V_per_m2": 2.88, "asymmetry": 0.08, "isotope": "2H", "quadrupole_coupling_size_MHz": 0.199, "highest_NQR_line_MHz": 0.154}, "H12": {"Vzz_1e21_V_per_m2": 2.88, "asymmetry": 0.07, "isotope": "2H", "quadrupole_coupling_size_MHz": 0.199, "highest_NQR_line_MHz": 0.153}, "O1": {"Vzz_1e21_V_per_m2": 14.8, "asymmetry": 0.64, "isotope": "17O", "quadrupole_coupling_size_MHz": 9.16, "highest_NQR_line_MHz": 2.57}, "O2": {"Vzz_1e21_V_per_m2": -13.6, "asymmetry": 0.42, "isotope": "17O", "quadrupole_coupling_size_MHz": 8.43, "highest_NQR_line_MHz": 2.45}, "N": {"Vzz_1e21_V_per_m2": -6.55, "asymmetry": 0.39, "isotope": "14N", "quadrupole_coupling_size_MHz": 3.24, "highest_NQR_line_MHz": 2.74}, "S": {"Vzz_1e21_V_per_m2": -23.3, "asymmetry": 0.77, "isotope": "33S", "quadrupole_coupling_size_MHz": 39.1, "highest_NQR_line_MHz": 21.4}, "Cl": {"Vzz_1e21_V_per_m2": 34.5, "asymmetry": 0.08, "Vzz_axis": "towards a neighbouring C", "isotope": "35Cl", "quadrupole_coupling_size_MHz": 68.1, "highest_NQR_line_MHz": 34.1}}}, "ground_state": {"method": "r²SCAN+rVV10", "program": "dft", "energy_above_hull_meV_per_atom": 222, "magnetic_order": "none"}, "notes_on_the_results": {"notes": ["By Löwdin's projections, Cl's p orbital along the axis of Vzz holds 1.28 electrons, and the two across it 1.94 each on average. These counts move charge from anions to cations, so they compare only between sites with like neighbours, and to about 0.03 electron. In our tests such counts followed large changes of a gradient, but not always those of about 10%.", "Where the asymmetry is near 1, Vzz's sign and axis say little.", "The remaining notes are on the crystal's structure and ground state.", "Its volume ends 7% smaller than in the measured structure from which it began. The calculation leaves out thermal and zero-point expansion."]}, "run_times": {"this_property": ["r²SCAN+rVV10 single point with electric field gradients (62 atoms, 75 k-points): 28 s on 16 vCPUs (AMD EPYC).", "r²SCAN+rVV10 single point (62 atoms, 75 k-points): 28 s on 16 vCPUs (AMD EPYC).", "Together these used 15 vCPU-minutes."]}}